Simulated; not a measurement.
{"series": "The ions of CrFₙ, in the gas", "what_changes": "the number of F ligands, n", "about": "These values are gathered from the members' own records, and the series may have further members that aren't given here. A pair of members is compared in the methods that have both. The methods disagree on it if two put it in opposite orders, each by more than any stated margin, and it's otherwise too close to tell if one is within that margin. Signs are counted likewise. A percentage is null where the mean size is within the margin. Agreement between methods doesn't show that they're right.", "quantities": [{"quantity": "the vertical ionisation energy, in eV", "methods_and_checks": ["Single points in PySCF, in a triple-zeta basis with diffuse functions (quadruple zeta for CCSD(T)), on ωB97X-D3(BJ) structures, with a shared spin–orbit shift and, unless the value is vertical, zero-point energy. A member may never have been made. The check that follows covers only the members that are marked as within it. On 24 measured vertical ionisation energies of transition metals' compounds (d⁰ and d¹⁰ halides and oxides, metallocenes and two carbonyls), ωB97M-V is off by a mean of 0.22 eV (2.3%), which passes the limit of 5% that was set beforehand, as do its trends."], "members": [{"member": "CrF", "ωB97M-V": 8.07, "PBE0-D3(BJ)": 8.26, "r²SCAN-D4": 8.44, "B2GP-PLYP-D3(BJ)": 8.01, "CCSD(T)": 8.08}, {"member": "CrF2", "ωB97M-V": 10.07, "PBE0-D3(BJ)": 10.09, "r²SCAN-D4": 9.91, "B2GP-PLYP-D3(BJ)": 10.13, "CCSD(T)": 10.16}, {"member": "CrF3", "note": "CCSD(T) is unsure, since its triples move it by 0.77 eV for this value.", "ωB97M-V": 11.71, "PBE0-D3(BJ)": 11.69, "r²SCAN-D4": 11.05, "B2GP-PLYP-D3(BJ)": 11.54, "CCSD(T)": 11.71}, {"member": "CrF4", "note": "ωB97M-V is 0.53 eV from CCSD(T) for this value, so the main value is unsure. CCSD(T) is unsure, since its triples move it by 1.58 eV for this value.", "ωB97M-V": 12.62, "PBE0-D3(BJ)": 12.42, "r²SCAN-D4": 11.61, "B2GP-PLYP-D3(BJ)": 11.77, "CCSD(T)": 12.09}, {"member": "CrF5", "note": "ωB97M-V is 0.90 eV from CCSD(T) for this value, so the main value is unsure. CCSD(T) is unsure, since its triples move it by 2.00 eV for this value.", "ωB97M-V": 13.25, "PBE0-D3(BJ)": 12.98, "r²SCAN-D4": 12.0, "B2GP-PLYP-D3(BJ)": 11.44, "CCSD(T)": 12.35}], "agreement": {"margin": 0.05, "all methods": {"on_each_member's_sign": {"agree": 5, "disagree": 0}, "on_each_pair's_order": {"agree": 8, "disagree": 2}}, "PBE0-D3(BJ) against ωB97M-V": {"on_each_member's_sign": {"agree": 5, "disagree": 0}, "on_each_pair's_order": {"agree": 10, "disagree": 0}, "mean_difference": -0.056, "mean_absolute_difference_as_percent_of_the_mean_size": 1.3, "mean_absolute_difference_in_changes_between_members_as_percent_of_their_mean_size": 8.8}, "r²SCAN-D4 against ωB97M-V": {"on_each_member's_sign": {"agree": 5, "disagree": 0}, "on_each_pair's_order": {"agree": 10, "disagree": 0}, "mean_difference": -0.542, "mean_absolute_difference_as_percent_of_the_mean_size": 6.2, "mean_absolute_difference_in_changes_between_members_as_percent_of_their_mean_size": 31.7}, "B2GP-PLYP-D3(BJ) against ωB97M-V": {"on_each_member's_sign": {"agree": 5, "disagree": 0}, "on_each_pair's_order": {"agree": 8, "disagree": 2}, "mean_difference": -0.566, "mean_absolute_difference_as_percent_of_the_mean_size": 5.3, "mean_absolute_difference_in_changes_between_members_as_percent_of_their_mean_size": 35.1}, "CCSD(T) against ωB97M-V": {"on_each_member's_sign": {"agree": 5, "disagree": 0}, "on_each_pair's_order": {"agree": 10, "disagree": 0}, "mean_difference": -0.266, "mean_absolute_difference_as_percent_of_the_mean_size": 2.7, "mean_absolute_difference_in_changes_between_members_as_percent_of_their_mean_size": 19.5}}}, {"quantity": "the adiabatic ionisation energy, in eV", "methods_and_checks": ["Single points in PySCF, in a triple-zeta basis with diffuse functions (quadruple zeta for CCSD(T)), on ωB97X-D3(BJ) structures, with a shared spin–orbit shift and, unless the value is vertical, zero-point energy. A member may never have been made. Each ion has the lowest form that any start reached. Other isomers weren't searched for, and may lie lower. The check that follows covers only the members that are marked as within it. On 23 measured adiabatic ionisation energies of transition metals' compounds (small oxides, carbonyls, Cp compounds and three monofluorides), ωB97M-V is off by a mean of 0.22 eV (2.9%), which passes the limit of 5% that was set beforehand, as do its trends."], "members": [{"member": "CrF", "ωB97M-V": 7.99, "PBE0-D3(BJ)": 8.16, "r²SCAN-D4": 8.35, "B2GP-PLYP-D3(BJ)": 7.92, "CCSD(T)": 8.0}, {"member": "CrF2", "ωB97M-V": 9.74, "PBE0-D3(BJ)": 9.75, "r²SCAN-D4": 9.64, "B2GP-PLYP-D3(BJ)": 9.81, "CCSD(T)": 9.82}, {"member": "CrF3", "note": "CCSD(T) is unsure, since its triples move it by 0.61 eV for this value.", "ωB97M-V": 11.44, "PBE0-D3(BJ)": 11.41, "r²SCAN-D4": 10.84, "B2GP-PLYP-D3(BJ)": 11.33, "CCSD(T)": 11.49}, {"member": "CrF4", "note": "ωB97M-V is 0.37 eV from CCSD(T) for this value, so the main value is unsure. CCSD(T) is unsure, since its triples move it by 1.22 eV for this value.", "ωB97M-V": 12.22, "PBE0-D3(BJ)": 12.03, "r²SCAN-D4": 11.38, "B2GP-PLYP-D3(BJ)": 11.55, "CCSD(T)": 11.85}, {"member": "CrF5", "note": "CrF5⁺ has 1 stretched or broken Cr–F bond (2.75 Å). Without the long bond, its pieces are CrF4 (Hirshfeld charge +0.90) and F (Hirshfeld charge +0.11). So this value isn't comparable with an intact ion's. In r²SCAN-D4, B2GP-PLYP-D3(BJ) and CCSD(T) the adiabatic ionisation energy is above the vertical one, by up to 1.57 eV in electronic energy, which a method's own lowest structures and states couldn't give. These are single points on ωB97X-D3(BJ)'s, so at least one of the two values is poor there. The triplet of CrF5⁺ lies too close to its singlet to be sure of its spin. Its own record has more doubts.", "ωB97M-V": 13.04, "PBE0-D3(BJ)": 13.03, "r²SCAN-D4": 13.2, "B2GP-PLYP-D3(BJ)": 12.97, "CCSD(T)": 13.06}], "agreement": {"margin": 0.05, "all methods": {"on_each_member's_sign": {"agree": 5, "disagree": 0}, "on_each_pair's_order": {"agree": 10, "disagree": 0}}, "PBE0-D3(BJ) against ωB97M-V": {"on_each_member's_sign": {"agree": 5, "disagree": 0}, "on_each_pair's_order": {"agree": 10, "disagree": 0}, "mean_difference": -0.01, "mean_absolute_difference_as_percent_of_the_mean_size": 0.8, "mean_absolute_difference_in_changes_between_members_as_percent_of_their_mean_size": 6.0}, "r²SCAN-D4 against ωB97M-V": {"on_each_member's_sign": {"agree": 5, "disagree": 0}, "on_each_pair's_order": {"agree": 10, "disagree": 0}, "mean_difference": -0.204, "mean_absolute_difference_as_percent_of_the_mean_size": 3.8, "mean_absolute_difference_in_changes_between_members_as_percent_of_their_mean_size": 25.1}, "B2GP-PLYP-D3(BJ) against ωB97M-V": {"on_each_member's_sign": {"agree": 5, "disagree": 0}, "on_each_pair's_order": {"agree": 10, "disagree": 0}, "mean_difference": -0.17, "mean_absolute_difference_as_percent_of_the_mean_size": 1.8, "mean_absolute_difference_in_changes_between_members_as_percent_of_their_mean_size": 12.1}, "CCSD(T) against ωB97M-V": {"on_each_member's_sign": {"agree": 5, "disagree": 0}, "on_each_pair's_order": {"agree": 10, "disagree": 0}, "mean_difference": -0.042, "mean_absolute_difference_as_percent_of_the_mean_size": 1.0, "mean_absolute_difference_in_changes_between_members_as_percent_of_their_mean_size": 7.5}}}, {"quantity": "the adiabatic electron affinity, in eV", "methods_and_checks": ["Single points in PySCF, in a triple-zeta basis with diffuse functions (quadruple zeta for CCSD(T)), on ωB97X-D3(BJ) structures, with a shared spin–orbit shift and, unless the value is vertical, zero-point energy. A member may never have been made. Each ion has the lowest form that any start reached. Other isomers weren't searched for, and may lie lower. The check that follows covers only the members that are marked as within it. On 36 measured adiabatic electron affinities of transition metals' compounds (mostly oxides and carbonyls, with only two halides), ωB97M-V is off by a mean of 0.20 eV (9.8%), which passes the limit of 12% that was set beforehand, as do its trends."], "members": [{"member": "CrF", "ωB97M-V": 0.91, "PBE0-D3(BJ)": 0.73, "r²SCAN-D4": 0.67, "B2GP-PLYP-D3(BJ)": 0.87, "CCSD(T)": 0.97}, {"member": "CrF2", "ωB97M-V": 1.53, "PBE0-D3(BJ)": 1.65, "r²SCAN-D4": 1.6, "B2GP-PLYP-D3(BJ)": 1.62, "CCSD(T)": 1.58}, {"member": "CrF3", "ωB97M-V": 2.44, "PBE0-D3(BJ)": 2.26, "r²SCAN-D4": 2.04, "B2GP-PLYP-D3(BJ)": 2.5, "CCSD(T)": 2.41}, {"member": "CrF4", "note": "CCSD(T) is unsure, since its triples move it by 0.68 eV for this value.", "ωB97M-V": 3.47, "PBE0-D3(BJ)": 3.23, "r²SCAN-D4": 2.76, "B2GP-PLYP-D3(BJ)": 3.36, "CCSD(T)": 3.43}, {"member": "CrF5", "note": "CCSD(T) is unsure, since its triples move it by 1.20 eV for this value.", "ωB97M-V": 5.77, "PBE0-D3(BJ)": 5.48, "r²SCAN-D4": 4.8, "B2GP-PLYP-D3(BJ)": 5.16, "CCSD(T)": 5.5}], "agreement": {"margin": 0.05, "all methods": {"on_each_member's_sign": {"agree": 5, "disagree": 0}, "on_each_pair's_order": {"agree": 10, "disagree": 0}}, "PBE0-D3(BJ) against ωB97M-V": {"on_each_member's_sign": {"agree": 5, "disagree": 0}, "on_each_pair's_order": {"agree": 10, "disagree": 0}, "mean_difference": -0.154, "mean_absolute_difference_as_percent_of_the_mean_size": 7.2, "mean_absolute_difference_in_changes_between_members_as_percent_of_their_mean_size": 7.5}, "r²SCAN-D4 against ωB97M-V": {"on_each_member's_sign": {"agree": 5, "disagree": 0}, "on_each_pair's_order": {"agree": 10, "disagree": 0}, "mean_difference": -0.45, "mean_absolute_difference_as_percent_of_the_mean_size": 16.9, "mean_absolute_difference_in_changes_between_members_as_percent_of_their_mean_size": 21.9}, "B2GP-PLYP-D3(BJ) against ωB97M-V": {"on_each_member's_sign": {"agree": 5, "disagree": 0}, "on_each_pair's_order": {"agree": 10, "disagree": 0}, "mean_difference": -0.122, "mean_absolute_difference_as_percent_of_the_mean_size": 6.4, "mean_absolute_difference_in_changes_between_members_as_percent_of_their_mean_size": 13.5}, "CCSD(T) against ωB97M-V": {"on_each_member's_sign": {"agree": 5, "disagree": 0}, "on_each_pair's_order": {"agree": 10, "disagree": 0}, "mean_difference": -0.046, "mean_absolute_difference_as_percent_of_the_mean_size": 3.2, "mean_absolute_difference_in_changes_between_members_as_percent_of_their_mean_size": 6.4}}}, {"quantity": "the peak of the total cross section for ionisation by electrons, in Å²", "methods_and_checks": ["The binary-encounter-Bethe (BEB) model, on PySCF's Hartree–Fock orbitals with its threshold moved to DFT's ionisation energy, or on G₀W₀'s levels from ωB97X-D3(BJ). Both have core potentials beyond Ne. On 1 measured peak cross section of a transition metal's compound, BEB on Hartree–Fock's levels is off by 0.30 Å² (2.0%), but that is too few to judge."], "members": [{"member": "CrF", "BEB on Hartree–Fock's levels": 4.52, "BEB on G₀W₀'s levels": 5.86}, {"member": "CrF2", "BEB on Hartree–Fock's levels": 5.16, "BEB on G₀W₀'s levels": 6.32}, {"member": "CrF3", "BEB on Hartree–Fock's levels": 5.58, "BEB on G₀W₀'s levels": 6.97}, {"member": "CrF4", "BEB on Hartree–Fock's levels": 6.36, "BEB on G₀W₀'s levels": 7.86}, {"member": "CrF5", "BEB on Hartree–Fock's levels": 7.15, "BEB on G₀W₀'s levels": 9.17}], "agreement": {"BEB on G₀W₀'s levels against BEB on Hartree–Fock's levels": {"on_each_member's_sign": {"agree": 5, "disagree": 0}, "on_each_pair's_order": {"agree": 10, "disagree": 0}, "mean_difference": 1.48, "mean_absolute_difference_as_percent_of_the_mean_size": 25.8, "mean_absolute_difference_in_changes_between_members_as_percent_of_their_mean_size": 29.1}}}, {"quantity": "the mean static electronic polarisability, in Å³", "methods_and_checks": ["ωB97M-V without its VV10 term, in PySCF, with all electrons in x2c-TZVPPall and diffuse functions. The polarisability is the electronic part alone, from the dipole in small static fields. The check that follows covers only the members that are marked as within it. On 16 measured polarisabilities (of hydrides, halides, three metallocenes and OsO4), ωB97M-V is off by a mean of 0.31 Å³ (3.6%), which passes the limit of 6% that was set beforehand, as do its trends."], "members": [{"member": "CrF", "ωB97M-V": 7.51}, {"member": "CrF2", "ωB97M-V": 4.49}, {"member": "CrF3", "ωB97M-V": 4.38}, {"member": "CrF4", "ωB97M-V": 5.04}, {"member": "CrF5", "ωB97M-V": 6.43}]}]}